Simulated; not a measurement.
{"formula": "La2AlSn8", "space_group": "P4/mmm", "property": "Mössbauer parameters", "of": {"nucleus": "119Sn"}, "method": {"name": "r²SCAN", "program": "dft", "known_error": "In our tests its isomer shifts missed 27 measured ones by 0.12 mm/s on average, and its splittings were typically a quarter off, and too large for tin(II)."}, "notes": ["The parameters are for atoms at rest. Velocities are for the γ ray of 23.87 keV. The splitting has the sign of eQVzz, for the excited level's tabulated quadrupole moment Q of −132 mb (Stone, IAEA, INDC(NDS)-0833, 2021). A site's number counts its element's sites in the structure's order.", "The isomer shift is against CaSnO₃ or SnO₂, from the density at the nucleus by a straight line that is fitted to the measured shifts of 27 sites. How well it ranks similar crystals hasn't been tested.", "Spin–orbit coupling is left out, which can move the gradients at and beside Sn. In our tests it moved some heavy elements' by next to nothing, and Bi's in Bi₂Se₃ by over half.", "The remaining notes are on the crystal's structure and ground state.", "r²SCAN puts grey tin, the reference for Sn, about 0.1 eV per atom too far below white tin, the metal (against the real difference in Mehl et al., arXiv:2010.07168). So a metal's formation energy can be about 0.1 eV too high for each Sn atom, as our fit to measured intermetallics also finds, with a wide scatter. That changes its energy above the hull only where elemental Sn is a competing phase."], "values": {"sites": {"Sn1": {"isomer_shift_mm_per_s": 2.39, "quadrupole_splitting_mm_per_s": -1.59, "Vzz_1e21_V_per_m2": 19.2, "asymmetry": 0.08, "Vzz_axis": "at right angles to c"}, "Sn2": {"isomer_shift_mm_per_s": 2.53, "quadrupole_splitting_mm_per_s": -1.81, "Vzz_1e21_V_per_m2": 21.9, "asymmetry": 0, "Vzz_axis": "along c"}, "Sn3": {"isomer_shift_mm_per_s": 2.63, "quadrupole_splitting_mm_per_s": -0.93, "Vzz_1e21_V_per_m2": 11.1, "asymmetry": 0.26, "Vzz_axis": "at right angles to c"}}, "mean_isomer_shift_mm_per_s": 2.54}, "structure": {"cell": {"a": 4.752, "c": 13.328}, "sites": [["La", "2g", 0, 0, 0.3241], ["Al", "1a", 0, 0, 0], ["Sn", "2e", 0, 0.5, 0.5], ["Sn", "2h", 0.5, 0.5, 0.3153], ["Sn", "4i", 0, 0.5, 0.1271]], "relaxed_in": "r²SCAN", "starting_structure": "a calculated one from the Alexandria database"}, "ground_state": {"method": "r²SCAN", "program": "dft", "energy_above_hull_meV_per_atom": 100, "magnetic_order": "none"}, "notes_on_the_results": {"notes": ["At Sn3, a coarser mesh of k-points changes the quadrupole splitting by 0.06 mm/s.", "By Löwdin's projections, Sn1's valence shell holds 1.48 s and 2.51 p electrons, of which the p orbital along the axis of Vzz holds 0.71 electrons, and the two across it 0.90 each on average; Sn2's valence shell holds 1.54 s and 2.49 p electrons, of which the p orbital along the axis of Vzz holds 0.68 electrons, and the two across it 0.90 each on average; Sn3's valence shell holds 1.56 s and 2.44 p electrons, of which the p orbital along the axis of Vzz holds 0.76 electrons, and the two across it 0.84 each on average. These counts move charge from anions to cations, so they compare only between sites with like neighbours, and to about 0.03 electron. In our tests such counts followed large changes of a gradient, but not always those of about 10%. In a few test crystals an s electron was worth about +3.6 mm/s of shift, and a p electron −0.4."]}, "run_times": {"this_property": ["r²SCAN single point with electric field gradients (11 atoms, 600 k-points): 9 s on 16 vCPUs (AMD EPYC).", "r²SCAN single point with electric field gradients (11 atoms, 288 k-points): 29 s on 4 vCPUs (AMD EPYC).", "r²SCAN single point (11 atoms, 288 k-points): 34 s on 4 vCPUs (AMD EPYC).", "Together these used 6.6 vCPU-minutes."]}}